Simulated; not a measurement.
{"material": "Ag(001) on IrSi(010) (MnP structure)", "family": "metal films on silicides and a germanide", "design": {"metal": "Ag(001)", "substrate": "IrSi(010)"}, "interface": "Ag(001) on IrSi(010) (MnP structure)", "metal_structure": "fcc", "model": "A clean film on a clean face, at 0 K. It is strained to a common cell with at least six of its atoms to a layer, and never to a smaller one or a multiple of that, even where the two lattices match, so it usually meets the face at many different sites. The work of adhesion is the work to part them, or twice the metal's surface energy if that is less. The contact angle follows from it by the Young–Dupré equation.", "method": "r²SCAN+rVV10 with PAW at 450 eV, in the DFT code. The learned potential PET-MAD searched for the face's reconstruction and the film's placing, and DFT relaxed the lowest that it found, with the ceramic's lower half held and the film's outer layers rigid. There is no dipole correction. Each material's crystal and surface energy, and an insulator's band edges, were calculated once beforehand, and aren't among this design's timed runs.", "check_against_measurements": {"summary": "No measurement of wetting was found for these crystals, so the values are unchecked. On insulating oxides and halides, the same method's changes were 0.73 J/m² off, against 0.84 for predicting none.", "properties": {}}, "work_of_adhesion_J_per_m2": 2.48, "work_to_part_J_per_m2": 2.48, "work_to_part_before_sides_relax_J_per_m2": 2.64, "work_to_part_by_PET_MAD_J_per_m2": 1.95, "given_back_as_sides_relax_J_per_m2": {"film": 0.08, "ceramic": 0.08}, "contact_angle_degrees": 23, "metal_surface_energy_J_per_m2": 1.29, "ceramic_surface_energy_mean_of_both_faces_J_per_m2": 2.35, "first_layer_above_highest_ceramic_atom_angstrom": 2.02, "first_layer_to_nearest_ceramic_atom": {"Ag–Ir": {"least_angstrom": 2.68, "mean_angstrom": 2.92, "film_atoms": 13, "film_atoms_near_the_least": 10, "near_means_within_angstrom": 0.35}, "Ag–Si": {"least_angstrom": 2.45, "mean_angstrom": 2.69, "film_atoms": 13, "film_atoms_near_the_least": 9, "near_means_within_angstrom": 0.35}}, "in_the_top_angstrom_of_a_cell_of_the_bare_face": "2 Si and 2 Ir", "area_angstrom2": 104.1, "film_principal_strains": [0.0212, -0.0559], "angle_as_laid_between_film_shortest_in_plane_bond_and_face_shortest_repeat_degrees": 29.5, "k_mesh": [4, 2, 1], "crystals": ["IrSi is indexed in Pnma, with a = 5.536 Å, b = 3.232 Å, c = 6.268 Å, as DFT relaxed it. It started from the Crystallography Open Database's entry 1527672, which PET-MAD relaxed first."], "structure_relaxed_by_PET_MAD": {"cell_angstrom": [[-6.268, 0.0, 0.0], [0.0, -16.608, 0.0], [0.0, 0.0, 27.512]], "elements": ["Ir", "Ir", "Ir", "Ir", "Ir", "Ir", "Si", "Si", "Si", "Si", "Si", "Si", "Ir", "Ir", "Ir", "Ir", "Ir", "Ir", "Si", "Si", "Si", "Si", "Si", "Si", "Ir", "Ir", "Ir", "Ir", "Ir", "Ir", "Si", "Si", "Si", "Si", "Si", "Si", "Ir", "Ir", "Ir", "Ir", "Ir", "Ir", "Si", "Si", "Si", "Si", "Si", "Si", "Ir", "Ir", "Ir", "Ir", "Ir", "Ir", "Si", "Si", "Si", "Si", "Si", "Si", "Ir", "Ir", "Ir", "Ir", "Ir", "Ir", "Si", "Si", "Si", "Si", "Si", "Si", "Ag", "Ag", "Ag", "Ag", "Ag", "Ag", "Ag", "Ag", "Ag", "Ag", "Ag", "Ag", "Ag", "Ag", "Ag", "Ag", "Ag", "Ag", "Ag", "Ag", "Ag", "Ag", "Ag", "Ag", "Ag", "Ag", "Ag", "Ag", "Ag", "Ag", "Ag", "Ag", "Ag", "Ag", "Ag", "Ag", "Ag", "Ag", "Ag", "Ag", "Ag", "Ag", "Ag", "Ag", "Ag", "Ag", "Ag", "Ag", "Ag", "Ag", "Ag", "Ag"], "positions_angstrom": [[-4.977, -10.977, 5.599], [-4.977, -5.441, 5.599], [-4.977, -16.513, 5.599], [-4.422, -8.209, 5.599], [-4.422, -2.673, 5.599], [-4.422, -13.745, 5.599], [-2.867, -10.032, 5.5], [-2.867, -4.496, 5.5], [-2.867, -15.568, 5.5], [-0.264, -7.264, 5.5], [-0.264, -1.728, 5.5], [-0.264, -12.8, 5.5], [-1.307, -5.526, 6.941], [-1.307, -16.598, 6.941], [-1.307, -11.062, 6.941], [-1.824, -8.294, 6.94], [-1.824, -2.758, 6.94], [-1.824, -13.83, 6.94], [-3.515, -6.54, 7.017], [-3.515, -1.004, 7.017], [-3.515, -12.076, 7.017], [-5.884, -9.307, 7.016], [-5.884, -3.772, 7.016], [-5.884, -14.843, 7.016], [-4.983, -11.062, 8.648], [-4.983, -5.526, 8.648], [-4.983, -16.598, 8.648], [-4.418, -8.294, 8.648], [-4.418, -2.758, 8.648], [-4.418, -13.83, 8.648], [-2.742, -10.068, 8.648], [-2.742, -4.532, 8.648], [-2.742, -15.604, 8.648], [-0.392, -7.3, 8.648], [-0.392, -1.764, 8.648], [-0.392, -12.836, 8.648], [-1.301, -5.527, 10.284], [-1.276, -0.001, 10.23], [-1.284, -11.052, 10.269], [-1.831, -8.288, 10.289], [-1.853, -2.768, 10.248], [-1.852, -13.828, 10.237], [-3.59, -6.549, 10.32], [-3.556, -1.038, 10.264], [-3.565, -12.07, 10.297], [-5.823, -9.308, 10.305], [-5.826, -3.799, 10.299], [-5.843, -14.849, 10.278], [-4.903, -11.124, 12.064], [-4.946, -5.587, 12.096], [-4.935, -0.043, 11.95], [-4.45, -8.349, 12.04], [-4.497, -2.818, 12.055], [-4.473, -13.884, 11.998], [-2.697, -10.076, 11.98], [-2.748, -4.536, 11.941], [-2.755, -15.62, 11.863], [-0.424, -7.297, 11.993], [-0.402, -1.79, 11.905], [-0.385, -12.811, 11.906], [-1.301, -5.608, 13.461], [-1.246, -0.078, 13.304], [-1.236, -11.192, 13.476], [-1.844, -8.42, 13.503], [-1.907, -2.83, 13.388], [-1.869, -13.948, 13.285], [-3.461, -6.596, 13.624], [-3.447, -0.991, 13.494], [-3.424, -12.167, 13.6], [-5.925, -9.373, 13.513], [-5.979, -3.794, 13.597], [-5.954, -14.869, 13.539], [-6.684, -9.43, 15.867], [-4.193, -8.302, 15.49], [-8.027, -6.938, 15.895], [-7.529, -13.344, 15.828], [-5.273, -11.862, 15.447], [-9.05, -10.775, 15.757], [-6.068, -16.051, 15.756], [-3.859, -14.415, 15.406], [-7.05, -19.71, 15.87], [-4.617, -18.626, 15.527], [-8.618, -17.112, 15.793], [-5.54, -22.342, 15.533], [-9.398, -21.062, 15.514], [-8.563, -8.851, 17.896], [-6.09, -7.569, 17.863], [-3.726, -6.28, 17.799], [-9.529, -12.689, 17.811], [-7.078, -11.445, 17.874], [-4.685, -10.138, 17.798], [-8.064, -15.233, 17.851], [-5.612, -13.995, 17.791], [-9.029, -19.091, 17.835], [-6.593, -17.821, 17.886], [-4.195, -16.523, 17.816], [-7.557, -21.636, 17.889], [-5.12, -20.406, 17.791], [-6.6, -9.502, 19.974], [-4.19, -8.225, 19.974], [-8.047, -6.947, 19.974], [-7.565, -13.335, 19.974], [-5.154, -12.057, 19.974], [-9.011, -10.78, 19.974], [-6.118, -15.89, 19.974], [-3.708, -14.612, 19.974], [-7.082, -19.722, 19.974], [-4.672, -18.445, 19.974], [-8.529, -17.167, 19.974], [-5.636, -22.278, 19.974], [-9.493, -21.0, 19.974], [-8.529, -8.863, 22.012], [-6.118, -7.586, 22.012], [-3.708, -6.308, 22.012], [-9.493, -12.696, 22.012], [-7.082, -11.418, 22.012], [-4.672, -10.141, 22.012], [-8.047, -15.251, 22.012], [-5.636, -13.974, 22.012], [-9.011, -19.084, 22.012], [-6.6, -17.806, 22.012], [-4.19, -16.529, 22.012], [-7.565, -21.639, 22.012], [-5.154, -20.361, 22.012]]}, "structure_relaxed_by_DFT": {"cell_angstrom": [[-6.268, 0.0, 0.0], [0.0, -16.608, 0.0], [0.0, 0.0, 27.512]], "elements": ["Ir", "Ir", "Ir", "Ir", "Ir", "Ir", "Si", "Si", "Si", "Si", "Si", "Si", "Ir", "Ir", "Ir", "Ir", "Ir", "Ir", "Si", "Si", "Si", "Si", "Si", "Si", "Ir", "Ir", "Ir", "Ir", "Ir", "Ir", "Si", "Si", "Si", "Si", "Si", "Si", "Ir", "Ir", "Ir", "Ir", "Ir", "Ir", "Si", "Si", "Si", "Si", "Si", "Si", "Ir", "Ir", "Ir", "Ir", "Ir", "Ir", "Si", "Si", "Si", "Si", "Si", "Si", "Ir", "Ir", "Ir", "Ir", "Ir", "Ir", "Si", "Si", "Si", "Si", "Si", "Si", "Ag", "Ag", "Ag", "Ag", "Ag", "Ag", "Ag", "Ag", "Ag", "Ag", "Ag", "Ag", "Ag", "Ag", "Ag", "Ag", "Ag", "Ag", "Ag", "Ag", "Ag", "Ag", "Ag", "Ag", "Ag", "Ag", "Ag", "Ag", "Ag", "Ag", "Ag", "Ag", "Ag", "Ag", "Ag", "Ag", "Ag", "Ag", "Ag", "Ag", "Ag", "Ag", "Ag", "Ag", "Ag", "Ag", "Ag", "Ag", "Ag", "Ag", "Ag", "Ag"], "positions_angstrom": [[-4.977, -10.977, 5.599], [-4.977, -5.441, 5.599], [-4.977, -16.513, 5.599], [-4.422, -8.209, 5.599], [-4.422, -2.673, 5.599], [-4.422, -13.745, 5.599], [-2.867, -10.032, 5.5], [-2.867, -4.496, 5.5], [-2.867, -15.568, 5.5], [-0.264, -7.264, 5.5], [-0.264, -1.728, 5.5], [-0.264, -12.8, 5.5], [-1.307, -5.526, 6.941], [-1.307, -16.598, 6.941], [-1.307, -11.062, 6.941], [-1.824, -8.294, 6.94], [-1.824, -2.758, 6.94], [-1.824, -13.83, 6.94], [-3.515, -6.54, 7.017], [-3.515, -1.004, 7.017], [-3.515, -12.076, 7.017], [-5.884, -9.307, 7.016], [-5.884, -3.772, 7.016], [-5.884, -14.843, 7.016], [-4.983, -11.062, 8.648], [-4.983, -5.526, 8.648], [-4.983, -16.598, 8.648], [-4.418, -8.294, 8.648], [-4.418, -2.758, 8.648], [-4.418, -13.83, 8.648], [-2.742, -10.068, 8.648], [-2.742, -4.532, 8.648], [-2.742, -15.604, 8.648], [-0.392, -7.3, 8.648], [-0.392, -1.764, 8.648], [-0.392, -12.836, 8.648], [-1.267, -5.55, 10.282], [-1.26, -0.025, 10.228], [-1.251, -11.079, 10.261], [-1.865, -8.314, 10.282], [-1.882, -2.793, 10.249], [-1.882, -13.854, 10.231], [-3.565, -6.543, 10.289], [-3.532, -1.04, 10.228], [-3.534, -12.066, 10.261], [-5.85, -9.306, 10.267], [-5.855, -3.797, 10.265], [-5.882, -14.848, 10.237], [-4.916, -11.099, 11.978], [-4.947, -5.569, 12.033], [-4.952, -0.022, 11.857], [-4.445, -8.327, 11.968], [-4.499, -2.798, 11.984], [-4.48, -13.861, 11.905], [-2.727, -10.087, 11.913], [-2.777, -4.545, 11.887], [-2.785, -15.625, 11.812], [-0.397, -7.303, 11.926], [-0.392, -1.789, 11.858], [-0.37, -12.822, 11.855], [-1.271, -5.591, 13.349], [-1.233, -0.053, 13.226], [-1.225, -11.169, 13.37], [-1.874, -8.402, 13.386], [-1.939, -2.812, 13.294], [-1.912, -13.923, 13.184], [-3.449, -6.554, 13.551], [-3.455, -0.965, 13.405], [-3.437, -12.131, 13.516], [-5.933, -9.352, 13.42], [-5.99, -3.767, 13.515], [-5.965, -14.825, 13.459], [-6.696, -9.419, 15.745], [-4.183, -8.299, 15.397], [-8.023, -6.935, 15.777], [-7.474, -13.386, 15.713], [-5.266, -11.847, 15.375], [-9.028, -10.795, 15.662], [-6.045, -16.074, 15.646], [-3.823, -14.418, 15.363], [-7.056, -19.65, 15.754], [-4.589, -18.648, 15.437], [-8.625, -17.073, 15.69], [-5.547, -22.298, 15.449], [-9.358, -21.074, 15.444], [-8.562, -8.856, 17.767], [-6.094, -7.563, 17.737], [-3.723, -6.286, 17.689], [-9.509, -12.7, 17.697], [-7.07, -11.447, 17.74], [-4.683, -10.136, 17.681], [-8.054, -15.236, 17.734], [-5.6, -13.994, 17.699], [-9.03, -19.082, 17.715], [-6.598, -17.809, 17.769], [-4.196, -16.523, 17.709], [-7.558, -21.62, 17.751], [-5.118, -20.401, 17.678], [-6.602, -9.502, 19.824], [-4.192, -8.224, 19.824], [-8.048, -6.947, 19.824], [-7.566, -13.335, 19.824], [-5.156, -12.057, 19.824], [-9.013, -10.78, 19.824], [-6.12, -15.89, 19.824], [-3.709, -14.612, 19.824], [-7.084, -19.722, 19.824], [-4.674, -18.445, 19.824], [-8.53, -17.167, 19.824], [-5.638, -22.277, 19.824], [-9.495, -21.0, 19.824], [-8.531, -8.863, 21.862], [-6.12, -7.586, 21.862], [-3.709, -6.308, 21.862], [-9.495, -12.696, 21.862], [-7.084, -11.418, 21.862], [-4.674, -10.141, 21.862], [-8.049, -15.251, 21.862], [-5.638, -13.973, 21.862], [-9.013, -19.084, 21.862], [-6.602, -17.806, 21.862], [-4.192, -16.528, 21.862], [-7.566, -21.638, 21.862], [-5.156, -20.361, 21.862]]}, "run_times": ["search of a film's placings with PET-MAD (124 atoms): 77 s on 16 vCPUs (AMD EPYC).", "r²SCAN+rVV10 relaxation of a slab, 5 runs (52 to 124 atoms): 90 to 342 s each on 16 vCPUs (Intel Xeon)."]}